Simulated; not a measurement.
{"formula": "GaAl2Sb3", "space_group": "Cc", "property": "effective masses", "method": {"name": "r²SCAN+rVV10 without spin–orbit coupling or phonons, as the bare bands' conductivity masses, averaged over each edge's carriers at 300 K", "program": "The DFT code and BoltzTraP2 26.3.1", "known_error": "In our tests against HSE06 with spin–orbit coupling, r²SCAN's mean masses were 8% off for the electrons of 12 semiconductors and 13% off for the holes of nine, which were mostly too light."}, "notes": ["A carrier's mass is the harmonic mean over directions.", "The distance to the next band is the least at one k-point, among the states within 0.1 eV of the edge.", "Spin–orbit coupling on its heavy atoms can change the masses markedly.", "Coordinates of k are in the reciprocal axes of the conventional cell.", "The remaining notes are on the crystal's structure and ground state.", "The gap in r²SCAN+rVV10 is typically 20 to 30% too narrow, by our tests.", "With spin–orbit coupling a gap in r²SCAN+rVV10 is usually too narrow, so it needn't be nearer the real one than the gap without."], "caution": "Some of these results are doubtful; see the notes after them.", "structure": {"cell": {"a": 7.518, "b": 13.024, "c": 7.519, "beta": 109.38}, "sites": [["Ga", "4a", 0, 0.0828, 0], ["Al", "4a", -0.0003, 0.2496, 0.5], ["Al", "4a", 0.0005, 0.4165, 1.0003], ["Sb", "4a", 0.1244, 0.0826, 0.3736], ["Sb", "4a", 0.1244, 0.2489, 0.8752], ["Sb", "4a", 0.1266, 0.4166, 0.3756]], "relaxed_in": "r²SCAN+rVV10", "starting_structure": "a calculated one from the Alexandria database"}, "values": {"electron_mass_mₑ": 0.27, "electron_masses_by_direction_mₑ": {"at 21° from the normal to the bc plane": 0.22, "at 21° from c": 0.31, "along b": 0.31}, "electron_density_of_states_mass_mₑ": 1.5, "effective_density_of_conduction_states_at_300_K_per_cm3": 4.8e+19, "conduction_bottom_at": "zone-boundary point k = (0, 1, 0)", "distance_to_the_next_conduction_band_eV": 0.0, "hole_mass_mₑ": 0.37, "hole_masses_by_direction_mₑ": {"along b": 0.33, "at 14° from a": 0.36, "at 14° from the normal to the ab plane": 0.42}, "hole_density_of_states_mass_mₑ": 1.1, "effective_density_of_valence_states_at_300_K_per_cm3": 2.8e+19, "valence_top_at": "Γ", "distance_to_the_next_valence_band_eV": 0.0}, "ground_state": {"method": "r²SCAN+rVV10", "program": "dft", "energy_above_hull_meV_per_atom": 3, "magnetic_order": "none"}, "notes_on_the_results": {"notes": ["Two bands meet at the valence top.", "A check of the slopes at some points suggests that the interpolation makes the holes about 11% too heavy."]}, "run_times": {"this_property": ["r²SCAN+rVV10 single point with band energies, 6 runs (12 atoms, 3×3×3 k-mesh): from 14 s (bands at 55 k-points) to 41 s (bands at 291 k-points) on 16 vCPUs, summing to 2.6 min.", "BoltzTraP2, band interpolation and Boltzmann transport (12 atoms, 6 bands, 670 irreducible k-points): 29 s on 4 vCPUs (AMD EPYC).", "Together these used 43 vCPU-minutes."]}}